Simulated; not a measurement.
{"property": "XPS core-level shifts at a defect", "host": "β-Ga₂O₃", "formula": "Ga2O3", "space_group": "C2/m", "defect": "Ca on a site of Ga next to an interstitial Li", "symbol": "Ca_Ga–Li_i(0)", "charge": 0, "series": ["Core-level shifts of Li in β-Ga₂O₃", "Core-level shifts of Ca in β-Ga₂O₃", "Core-level shifts of the host's atoms around a guest on a site of Ga next to an interstitial Li in β-Ga₂O₃"], "method": "Every value is calculated by DFT, and not measured, in the plane-wave PAW program VASP 6.6.1. The cell has 170 sites, on a lattice from r²SCAN in our DFT code, with one mean-value k-point, a cutoff of 410 eV, a finer grid for the density than usual and the PAW files Ca_sv, Ga_d_GW, Li_GW and O. The start is the lowest state of this charge in an earlier search of many sites, shapes and spins, in r²SCAN and HSE06. Its relaxation is in the meta-GGA r²SCAN, as a closed shell. That state's bonds, charges and core levels are used to choose at most three atoms, within 5.5 Å of the defect. On that structure, r²SCAN, the screened hybrid HSE06 and the GGA PBEsol give each one's binding energy as the difference of two total energies (ΔSCF), without and with a whole core hole. Its electron leaves the cell, the valence electrons relax, and the atoms and the other core electrons are held. The hole has no spin, and there is no spin–orbit coupling. Such an energy holds a constant of the PAW file, so only its shift is given, from a reference in the same supercell. Our own code aligns each cell with the perfect one by its far atoms' core levels, and takes out the potential of a charged defect's images, as Kumagai and Oba's point charges (Phys. Rev. B 89, 195205) in the crystal's calculated static permittivity. Bader charges are from critic2, with the smooth valence density summed in the whole density's basins, so they can differ from all-electron ones. The warm-ups start from neutral atoms' density, which in a charged cell draws a harmless warning from VASP's mixer (BRMIX).", "definitions": "A positive shift is to a higher binding energy. It's that between two peaks of one sample, with one Fermi level, in the limit of few defects. A defect that moves the Fermi level also moves all the peaks together, which isn't counted. A charged defect's own potential is counted, with no screening by free carriers or by a nearby defect of the other sign. The initial-state part is from the Kohn–Sham core level in the ground state, and the screening part is the rest, which is negative where the electrons screen the hole better than at the reference. The final state is the one that an SCF with a closed shell reached, and there are no satellites, widths or intensities. Few atoms lie beside a dilute defect, so a shift doesn't show that its peak could be seen. A small v is a vacancy.", "lab_check": "This method missed its lab check, whose mark was a mean miss of 25%. On 36 shifts of a host's atom with one or two known bonds changed, r²SCAN's mean miss was 0.63 eV, or 56% of the measured shifts' mean size (59% in HSE06 and 52% in PBEsol). Of the 34 that were measured at 0.3 eV or more, it gave 33 the right sign and 1 almost no shift, but it gave the smaller shift of Si–H in silicon the wrong sign. All are lines of O, C, Si, Ge or As, so no metal's line was checked, and none was measured at a lone defect in a bulk crystal. They are of the same bond at a surface, at an interface or in a film, where its strain, screening and charge differ. Our shift was too large in 13 of the 14 where our defect was charged (mostly O–H), and too small in 15 of the 22 where it was neutral. On 6 shifts between two forms of a guest, mostly in heavily doped or implanted samples, r²SCAN's mean miss was 2.55 eV (89%), with every sign right. Most of that miss is from two shifts in SiO₂ between forms of opposite charge, which it made about 2.5 times too large.", "known_error": "In our tests in r²SCAN, a cell about twice as large moved 35 shifts at 16 charged defects by a mean 0.02 eV (1.5% of their mean size) and at most 0.08, and 12 shifts at 6 neutral ones by a mean 0.04 eV (6%) and at most 0.15, at a deep defect in silicon. A cutoff of 600 eV with harder PAW files for the light elements moved 20 shifts by a mean 0.01 eV (0.7%). Like atoms' core levels in the perfect cells differ by up to 0.04 eV, and mostly by under 0.01, so a shift of under 0.1 eV means little. Searching 61 defects again, with three times the random moves, found a lower state at 7 of their 183 stable charges (4%).", "lines": [{"line": "Li 1s", "atom": "Li1", "which": "the defect's own Li", "neighbours_in_r²SCAN": "3 O at 1.74 to 1.80 Å and 3 Ga at 2.36 to 2.51 Å", "Bader_charge_in_r²SCAN_e": 0.82, "against": "the line of Li_Ga(-2) in the same crystal", "shift_eV": {"r²SCAN": 1.54, "HSE06": 1.53, "PBEsol": 1.45}, "agreement_between_methods": "The three methods agree on the sign. They span 0.09 eV, or 6% of their mean size.", "parts_in_r²SCAN_eV": {"initial_state": 2.0, "screening": -0.46}, "alignment_and_images_included_in_r²SCAN_eV": 0.71, "reference_sites_in_r²SCAN": [{"neighbours": "6 O at 1.98 to 2.26 Å", "Bader_charge_e": 0.87}], "shift_in_r²SCAN_in_a_cell_of_340_sites_eV": 1.57}, {"line": "Ca 2p", "atom": "Ca2", "which": "the defect's own Ca", "neighbours_in_r²SCAN": "6 O at 2.16 to 2.33 Å", "Bader_charge_in_r²SCAN_e": 1.56, "against": "the line of Ca_Ga(-1) in the same crystal", "shift_eV": {"r²SCAN": 0.47, "HSE06": 0.47, "PBEsol": 0.46}, "agreement_between_methods": "The three methods agree on the sign. They span 0.01 eV, or 2% of their mean size.", "parts_in_r²SCAN_eV": {"initial_state": 0.44, "screening": 0.03}, "alignment_and_images_included_in_r²SCAN_eV": 0.31, "reference_sites_in_r²SCAN": [{"neighbours": "6 O at 2.16 to 2.32 Å", "Bader_charge_e": 1.55}], "shift_in_r²SCAN_in_a_cell_of_340_sites_eV": 0.47}, {"line": "O 1s", "atom": "O4", "which": "the O whose bonds the defect changes most, or one of several such, which is on or near a site of its own, 1.8 Å from the nearest part of the defect", "neighbours_in_r²SCAN": "1 Li at 1.79 Å, 2 Ga at 1.83 to 1.95 Å and 1 Ca at 2.23 Å", "Bader_charge_in_r²SCAN_e": -1.36, "against": "the line of O on the same kind of site in the perfect crystal", "shift_eV": {"r²SCAN": -0.27, "HSE06": -0.27, "PBEsol": -0.27}, "shift_from_the_mean_line_of_all_its_sites_eV": {"r²SCAN": -0.49, "HSE06": -0.5, "PBEsol": -0.49}, "agreement_between_methods": "The three methods agree on the sign. They span 0.00 eV, or 0% of their mean size.", "parts_in_r²SCAN_eV": {"initial_state": -0.44, "screening": 0.17}, "alignment_and_images_included_in_r²SCAN_eV": 0.02, "reference_sites_in_r²SCAN": [{"share": 0.33, "neighbours": "4 Ga at 1.87 to 2.08 Å", "Bader_charge_e": -1.31, "shift_from_the_mean_eV": 0.1}, {"share": 0.33, "neighbours": "3 Ga at 1.84 to 1.94 Å", "Bader_charge_e": -1.3, "shift_from_the_mean_eV": 0.12}, {"is_this_atom's": true, "share": 0.33, "neighbours": "3 Ga at 1.84 to 1.94 Å", "Bader_charge_e": -1.3, "shift_from_the_mean_eV": -0.22}], "shift_in_r²SCAN_in_a_cell_of_340_sites_eV": -0.29}], "structure_in_r²SCAN": {"shape": "One Li lies between the sites, with 3 O at 1.74 to 1.80 Å and 3 Ga at 2.36 to 2.51 Å. One Ca lies on a 6-fold site of Ga, with 6 O at 2.16 to 2.33 Å. Those two atoms are 3.89 Å apart. The site of Ga that holds Ca is of kind 2 of 2, which has 6 O at 1.94 to 2.07 Å in the perfect crystal.", "largest_force_eV_per_Å": 0.02, "triplet_above_the_closed_shell_at_this_structure_and_k_point_eV": 3.62, "nearest_and_most_shifted_atoms": {"columns": "atom, x, y and z (Å from the defect's middle), Bader charge (e), and initial-state shift (eV; Ca 2p, Ga 2p, Li 1s and O 1s) from its own site in the perfect crystal, or for one of the defect's own atoms from its reference", "rows": ["Li1 -0.693 -1.642 0.775 +0.82 +2.00", "Ca2 0.693 1.642 -0.775 +1.56 +0.44", "O3 -2.290 -1.410 1.432 -1.34 +0.28", "O4 0.299 -0.200 0.418 -1.36 -0.44", "O5 0.444 -2.962 0.319 -1.34 +0.18", "O6 2.833 1.635 -0.495 -1.32 -0.91", "O7 0.184 3.432 0.393 -1.32 -0.83", "O8 -1.375 1.627 -1.694 -1.33 -0.52", "O9 0.817 3.329 -2.357 -1.32 -0.52", "O10 0.830 -0.048 -2.369 -1.32 -0.26", "O11 -1.243 -1.462 -1.490 -1.33 -0.01", "Ga12 0.855 -1.426 -0.999 +1.98 +0.21", "Ga13 -2.767 -1.400 -0.398 +1.88 +0.32", "Ga14 0.947 -2.980 2.116 +1.88 +0.29", "Ga15 0.889 0.099 2.123 +1.89 +0.11", "O16 -0.529 -2.871 3.273 -1.32 +0.14"]}, "references": {"Ca_Ga(-1)": "One Ca lies on a 6-fold site of Ga, with 6 O at 2.16 to 2.32 Å. The site of Ga that holds Ca is of kind 2 of 2, which has 6 O at 1.94 to 2.07 Å in the perfect crystal.", "Li_Ga(-2)": "One Li lies on a 6-fold site of Ga, with 6 O at 1.98 to 2.26 Å. The site of Ga that holds Li is of kind 2 of 2, which has 6 O at 1.94 to 2.07 Å in the perfect crystal."}, "primitive_cell_Å": ["0.0000 3.0398 0.0000", "-1.3888 0.0000 5.6410", "6.1283 -1.5199 0.0022"], "supercell_matrix": [[-2, -2, -1], [-4, 1, 0], [1, -1, -2]], "nearest_image_Å": 12.6}, "run_times": ["r²SCAN relaxation in VASP, with core levels and a triplet's single point, 3 runs (170 to 171 atoms): 1,922 to 2,406 s each on 16 vCPUs (AMD EPYC).", "r²SCAN relaxation of the perfect cell in VASP, with core levels (170 atoms): 1,010 s on 16 vCPUs (AMD EPYC).", "r²SCAN single point in VASP, and its Bader charges in critic2, 4 runs (170 to 171 atoms): 614 to 890 s each on 16 vCPUs (AMD EPYC).", "r²SCAN single points without a core hole and with each, in VASP, from a semilocal warm-up, 4 runs (170 to 171 atoms): 704 to 1,675 s each on 16 vCPUs (AMD EPYC).", "HSE06 single point without a core hole, in VASP, from a semilocal warm-up, 4 runs (170 to 171 atoms): 2,408 to 2,916 s each on 16 vCPUs (AMD EPYC).", "HSE06 single point with a core hole, in VASP, from a semilocal warm-up, 8 runs (170 to 171 atoms): 1,899 to 3,555 s each on 16 vCPUs (AMD EPYC, Intel Xeon).", "PBEsol single points without a core hole and with each, in VASP, from a semilocal warm-up, 4 runs (170 to 171 atoms): 421 to 1,409 s each on 16 vCPUs (AMD EPYC, Intel Xeon).", "PBEsol single point without a core hole, in VASP, from a semilocal warm-up (170 atoms): 371 s on 16 vCPUs (AMD EPYC).", "r²SCAN relaxation in VASP, with core levels and a triplet's single point, 3 runs (340 to 341 atoms): 5,051 to 6,763 s each on 32 vCPUs (AMD EPYC, Intel Xeon).", "r²SCAN relaxation of the perfect cell in VASP, with core levels (340 atoms): 2,040 s on 32 vCPUs (AMD EPYC).", "r²SCAN single points without a core hole and with each, in VASP, from a semilocal warm-up, 4 runs (340 to 341 atoms): 2,305 to 6,224 s each on 32 vCPUs (AMD EPYC, Intel Xeon)."]}